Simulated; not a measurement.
{"material": "amorphous Si₅₇H₂₆N₁₇ at 2.455 g/cm³", "nominal_atomic_percent": {"H": 26.0, "N": 17.0, "Si": 57.0}, "how_its_cells_were_made": "Learned potentials (NEPs) cooled 6 melts of about 121 atoms (starting temperature 2800 to 3100 K) at 6.1 to 100 K/ps, at the stated density. Of several coolings of each, the amorphous one of lowest energy was annealed by the learned potential PET-MAD. The amorphous ones were 6 from NEP89. VASP, in r²SCAN+rVV10 without spin, then relaxed each glass's atoms at 0 K. Springs hindered gas molecules from forming while it was hot. The density is an input. So fast a quench leaves far more dangling bonds than a real film has, and the composition may really crystallise or unmix.", "cell": "Number 4 of 6. One cell's values scatter about the glass's.", "atoms_in_the_cell": {"H": 32, "N": 20, "Si": 69}, "structure": {"method": "A learned potential's quench, last relaxed in r²SCAN+rVV10 by our DFT code.", "cubic_cell_side_angstrom": 11.503, "positions_angstrom": {"H": [[1.25, 1.78, 8.53], [8.92, 1.6, 5.79], [0.58, 6.45, 5.38], [3.82, 5.19, 2.35], [2.11, 11.17, 8.65], [4.89, 10.53, 6.34], [2.78, 2.87, 10.12], [2.69, 8.82, 3.98], [0.06, 7.82, 1.39], [4.1, 8.05, 9.41], [2.32, 1.46, 4.05], [10.96, 2.46, 11.04], [7.07, 10.27, 6.58], [7.23, 7.22, 10.89], [0.48, 10.03, 2.23], [2.68, 10.96, 2.88], [10.3, 6.33, 1.71], [2.85, 0.72, 10.6], [4.86, 2.91, 8.84], [1.16, 8.29, 3.68], [1.57, 8.2, 8.86], [8.92, 8.19, 5.8], [5.48, 1.39, 0.72], [2.13, 9.08, 1.57], [2.01, 1.5, 6.51], [5.27, 10.95, 2.3], [5.89, 6.05, 2.74], [2.81, 9.69, 10.38], [0.32, 0.89, 2.51], [9.43, 9.28, 7.79], [5.82, 6.46, 9.67], [1.94, 9.66, 7.51]], "N": [[7.47, 9.7, 10.67], [9.58, 10.66, 5.59], [7.91, 1.9, 10.55], [0.29, 9.48, 10.79], [1.6, 10.85, 5.26], [9.33, 0.89, 3.29], [9.59, 9.39, 1.03], [11.33, 1.45, 5.08], [8.01, 7.33, 1.98], [4.52, 2.18, 6.4], [10.16, 8.39, 3.58], [8.42, 0.12, 8.17], [8.91, 3.91, 7.49], [7.85, 9.85, 3.23], [2.05, 7.29, 11.21], [10.29, 1.79, 8.89], [7.8, 0.13, 1.17], [9.68, 11.33, 10.63], [11.32, 11.13, 7.63], [11.47, 8.82, 6.07]], "Si": [[4.99, 10.64, 4.85], [6.43, 9.04, 4.02], [7.22, 7.66, 5.63], [7.98, 1.82, 0.79], [9.64, 10.69, 7.36], [5.08, 10.68, 8.84], [4.51, 8.61, 8.08], [6.84, 11.42, 7.5], [3.26, 0.51, 9.05], [2.83, 10.27, 4.2], [6.63, 7.62, 7.87], [0.9, 5.31, 3.45], [3.75, 2.45, 7.94], [5.01, 11.49, 0.93], [1.48, 1.06, 5.19], [11.15, 3.93, 11.22], [7.86, 0.03, 2.9], [9.28, 5.41, 6.66], [10.42, 3.19, 7.92], [5.79, 5.45, 7.72], [0.08, 7.49, 3.07], [3.11, 7.45, 6.66], [6.32, 7.44, 2.39], [11.38, 11.19, 10.89], [10.74, 8.43, 0.14], [2.92, 5.94, 10.49], [0.2, 0.8, 8.86], [4.36, 7.17, 4.72], [0.87, 10.16, 6.65], [5.77, 9.97, 10.91], [10.06, 9.06, 5.15], [9.8, 7.07, 10.01], [5.02, 8.18, 0.67], [2.75, 0.46, 0.85], [3.27, 3.75, 11.24], [1.72, 8.69, 10.24], [9.71, 2.39, 2.35], [8.51, 4.28, 3.18], [0.78, 7.36, 6.54], [0.41, 4.57, 9.07], [11.32, 3.05, 5.76], [8.98, 0.97, 9.56], [1.85, 4.07, 5.34], [8.61, 10.5, 0.15], [8.87, 5.88, 1.57], [3.02, 6.3, 2.98], [2.82, 7.82, 1.22], [7.79, 8.16, 9.88], [2.17, 4.12, 7.63], [7.34, 3.49, 10.06], [2.62, 2.61, 1.63], [4.63, 2.61, 3.05], [10.37, 4.84, 4.64], [6.07, 1.05, 4.09], [9.04, 5.01, 10.92], [4.08, 3.34, 5.17], [6.53, 3.37, 1.96], [0.66, 11.34, 1.55], [10.91, 6.42, 8.12], [3.55, 5.79, 8.25], [5.15, 6.27, 10.97], [7.23, 3.58, 7.76], [5.61, 4.09, 11.47], [9.79, 0.75, 4.93], [7.59, 5.45, 5.02], [6.25, 1.86, 6.34], [8.89, 8.73, 2.46], [0.41, 3.54, 1.96], [5.34, 5.24, 5.46]]}}, "density": {"method": "It's an input.", "g_per_cm3": 2.45}, "pressure": {"method": "The static pressure at that density, in r²SCAN+rVV10 by our DFT code.", "known_error": "It was within 1.5 GPa of VASP's in 19 films. It depends on the quench, and isn't a prediction of a deposited film's stress.", "gpa": 6.3}, "thermal_conductivity": {"method": "Calculated by the harmonic theory of Allen and Feldman, in r²SCAN+rVV10 without spin, by our plane-wave PAW DFT code. That relaxed the cell's atoms again at its volume, to 0.003 eV/Å, and found its force constants by perturbation theory, at 500 eV and the k-point (¼, ¼, ¼). They were interpolated to 4×4×4 wavevectors. The long-ranged forces of the Born charges are left out in this cell, where the filled and empty levels at that k-point, which may be a defect's, lie within 0.5 eV, and the levels there are smeared by 0.05 eV. A mode's diffusivity sums its couplings to the others by the heat flux, and we gave that sum's delta function a Gaussian's standard deviation of 1.3 meV, which is four spacings of the lower half of the modes. The modes have Bose–Einstein statistics, and the structure is frozen at every temperature. Anharmonicity, the long free paths of sound waves, any electrons' heat and a film's interfaces are left out.", "known_error": "It failed its check, and can read far too low. For 17 films of silicon nitride, silicon and carbon at room temperature, it gave a median 0.7 of the measured value, and 0.4 to 1.0 for eight in ten. It told them apart no better than one constant does. Hydrogenated silicon came out at a third of the measured value, and a bulk diamond-like carbon at under a tenth. Three carbon films read 0.8 to 1.5 at room temperature, and 0.4 to 0.9 at 100 K.", "cautions": ["Some of these results are doubtful; see the notes after them."], "at_300_k_w_per_m_k": 0.718, "along_x_y_and_z_at_300_k_w_per_m_k": [0.717, 0.64, 0.797], "by_temperature_w_per_m_k": {"100 K": 0.399, "150 K": 0.537, "200 K": 0.624, "250 K": 0.68, "300 K": 0.718, "400 K": 0.765, "500 K": 0.79, "600 K": 0.805}, "notes_on_the_results": {"cautions": ["In this cell, halving or doubling the Gaussian changes the value at 100 K by 14%."]}}, "run_times": ["r²SCAN+rVV10 relaxation, perturbation theory and Allen–Feldman sums in our DFT code (121 atoms): 806 s on 16 vCPUs (AMD EPYC)."]}